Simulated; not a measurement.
{"formula": "Y6Sn2TeSe3", "space_group": "C2/m", "property": "plasma frequency and Fermi velocity", "method": {"name": "r²SCAN+rVV10", "program": "The DFT code and BoltzTraP2 26.3.1", "known_error": "In our tests on 28 metals, its plasma frequencies missed the measured ones by 13% in the median and were mostly too high, most of all in the magnets Fe and FeSn, at 1.7 and 2.6 times the measured."}, "notes": ["BoltzTraP2 interpolated the bands from 1453 irreducible k-points. The sums over the Fermi surface are at 300 K, without spin–orbit coupling. The plasma frequency is Drude's, unscreened. All electrons are taken to have one mean free path λ, which isn't calculated. Correlations that make electrons heavier are left out."], "structure": {"cell": {"a": 18.397, "b": 4.229, "c": 8.462, "beta": 102.87}, "sites": [["Y", "4i", 0.1654, 0, 0.5863], ["Y", "4i", 0.1715, 0, 0.0859], ["Y", "4i", 0.499, 0, 0.7336], ["Sn", "4i", 0.3335, 0, 0.6672], ["Te", "2a", 0, 0, 0], ["Se", "2c", 0, 0, 0.5], ["Se", "4i", 0.3359, 0, 0.1651]], "relaxed_in": "r²SCAN+rVV10", "starting_structure": "a calculated one from the Alexandria database"}, "values": {"plasma_frequency_eV": 3.41, "rms_fermi_velocity_1e5_m_per_s": 6.22, "resistivity_times_mean_free_path_1e-16_ohm_m2": 27.2, "lowest_plasma_frequency_eV": 3.09, "highest_plasma_frequency_eV": 3.58, "resistivity_times_mean_free_path_along_best_axis_1e-16_ohm_m2": 24.2, "resistivity_times_mean_free_path_along_worst_axis_1e-16_ohm_m2": 32.5}, "ground_state": {"method": "r²SCAN+rVV10", "program": "dft", "energy_above_hull_meV_per_atom": 31, "magnetic_order": "none"}, "notes_on_the_results": {"notes": ["The plasma frequency is 3.58 eV at 4° from the normal to the bc plane, 3.55 along b and 3.09 at 4° from c, with a root mean square of 3.41. On their own k-mesh, these sums have 0.31 states per eV and atom at the Fermi level.", "The resistivity times λ is 24.2 × 10⁻¹⁶ Ω m² along b, 26.3 at 10° from the normal to the bc plane and 32.5 at 10° from c, with a harmonic mean of 27.2."]}, "run_times": {"this_property": ["r²SCAN+rVV10 single point with band energies, 7 runs (12 atoms, 162 k-points): from 16 s (bands at 80 k-points) to 73 s (bands at 1,453 k-points) on 16 vCPUs (AMD EPYC), summing to 3.8 min.", "BoltzTraP2, band interpolation and Boltzmann transport, 4 runs (12 atoms): from 5 s (4 bands, 533 irreducible k-points) to 11 s (4 bands, 1,453 irreducible k-points) on 4 vCPUs (Intel Xeon), summing to 30 s.", "Together these used 62 vCPU-minutes."]}}